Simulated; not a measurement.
{"formula": "CuGaOS", "space_group": "P2_1/c", "property": "point defect", "of": {"defect": "Cu vacancy"}, "method": {"name": "r²SCAN supercell at one k-point, searched from several starting structures in PBEsol, corrected for its size, and set against HSE06's band edges", "program": "VASP 6.6.1, with our DFT code for the band edges and the permittivity, and pydefect 0.10.1 for the correction"}, "notes": ["The remaining notes are on the crystal's structure and ground state.", "r²SCAN puts Cu's and Ag's filled d levels too high, so such a compound's gap is typically 0.6 to 1.1 eV too narrow, and can close."], "caution": "Some of these results are doubtful; see the notes after them.", "structure": {"cell": {"a": 8.685, "b": 5.255, "c": 5.884, "beta": 86.36}, "sites": [["Cu", "4e", 0.0231, 0.2452, 0.4938], ["Ga", "4e", 0.3911, 0.0846, 0.6725], ["O", "4e", 0.468, 0.1907, 0.3785], ["S", "4e", 0.1461, 0.5139, 0.2384]], "relaxed_in": "r²SCAN", "starting_structure": "a calculated one from the Open Quantum Materials Database"}, "values": {"host_band_gap_eV": 1.34, "stable_charges": [0, -1], "transition_levels": [{"charges": "0/-1", "above_valence_band_eV": 0.13, "below_conduction_band_eV": 1.21, "kind": "shallow acceptor"}], "formation_energy_with_fermi_level_at_valence_band_top_eV": {"0": 0.71, "-1": 0.84}, "formation_energy_with_fermi_level_in_mid_gap_eV": 0.17, "growth_for_these_energies": {"favours_the_defect": "most", "chemical_potentials_from_elements_at_0_K_eV": {"Cu": 0.0}, "in_equilibrium_with": ["the phases into which the crystal would decompose, in its place", "elemental Cu"]}}, "ground_state": {"method": "r²SCAN", "program": "our DFT code", "energy_above_hull_meV_per_atom": 90, "magnetic_order": "none"}, "notes_on_the_results": {"notes": ["Charges from +1 to −1 were calculated, in a supercell of 64 atoms whose images lie 10.5 Å apart. There, at one mean-value k-point, away from Γ, VASP relaxed seven defect structures with PBEsol, and then, with r²SCAN, the best at each charge that the defect held. A relaxation stops, often at its first step in the second functional, once it is predicted to gain under 4 meV more in the first or 8 meV in the second, and that gain is counted. One that runs out of steps may have up to 50 meV left. The size correction (after Kumagai and Oba) uses a static permittivity of 8.4 to 11.0 by axis, from our DFT code's perturbation theory with r²SCAN. That functional gives this crystal a direct gap of only 0.44 eV, so the permittivity is a rough one, from a coarse k-mesh that avoids the points of high symmetry.", "Aligned by the mean electrostatic potential, HSE06's valence-band top lies 0.66 eV below r²SCAN's, and its conduction-band bottom 0.23 eV above r²SCAN's, whose gap is 0.45 eV with the supercell's settings. Unless it is said below, a deep level stays put while those edges move, so its depth changes by that edge's shift.", "The level (0/−1) is shallow: no deeper state of its hole was found by a search that began in PBEsol, and a hydrogen-like model with a calculated band mass of 0.82 free-electron masses binds it by roughly 0.13 eV.", "At a charge of −1, its 4 nearest S (at first 2.28 to 2.44 Å away) move about 0.05 Å inwards, and its 2 nearest Cu (at first 2.61 to 2.71 Å away) move about 0.05 Å inwards.", "These energies put the crystal 90 meV per atom above its competing phases of other formulas, so it is taken as level with them, which narrows the chemical potentials' range or fixes them.", "O₂ is taken as no richer than at 1000 K and 1 bar, and all else is at 0 K. With the Fermi level less than 0.49 eV below the conduction-band bottom its energy is below zero, so it would form until it had pushed the Fermi level back. No growth is in equilibrium with so unstable a crystal. Its own atoms' chemical potentials are on average 0.09 eV higher than those that are used, and one element's may be many times that, which would shift the formation energies, but not the levels."], "on_the_method": {"known_error": "This sort of defect wasn't checked systematically, but donors' levels deeper than 0.1 eV were 0.4 eV from measured ones on average, and anion vacancies' 0.6 eV; formation energies were 0.5 eV off for Schottky and Frenkel pairs, nearly all in halides, and a like calculation of neutral oxygen vacancies was 0.8 eV off."}}, "run_times": {"this_property": ["Our DFT code, r²SCAN single point (16 atoms, 36 k-points): 6 s on 4 vCPUs (AMD EPYC 9R45).", "Our DFT code, HSE06 single point (16 atoms, 75 k-points): 1.7 min on 16 vCPUs (Intel Xeon).", "Our DFT code, r²SCAN single point with band energies (16 atoms, 80 k-points, bands at 4 k-points): 20 s on 4 vCPUs (Intel Xeon).", "Our DFT code, r²SCAN DFPT permittivity and Born charges with their ground state (16 atoms, 32 k-points): 90 s on 16 vCPUs (AMD EPYC).", "Our DFT code, r²SCAN DFPT Γ-point phonons with their ground state (16 atoms, 32 k-points): 19 min on 16 vCPUs (Intel Xeon).", "pydefect, finite-size charge corrections, 6 runs: 2 to 4 s each on 4 vCPUs (AMD EPYC), summing to 18 s.", "Its runs, timed or not, include those on the perfect crystal, and any on an element, but not those behind its hull of competing phases."]}}